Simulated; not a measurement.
{"formula": "Ti2VCuN", "space_group": "P4/mmm", "property": "plasma frequency and Fermi velocity", "method": {"name": "r²SCAN", "program": "The DFT code and BoltzTraP2 26.3.1", "known_error": "In our tests on 28 metals, its plasma frequencies missed the measured ones by 13% in the median and were mostly too high, most of all in the magnets Fe and FeSn, at 1.7 and 2.6 times the measured."}, "notes": ["BoltzTraP2 interpolated the bands from 369 irreducible k-points. The sums over the Fermi surface are at 300 K, without spin–orbit coupling. The plasma frequency is Drude's, unscreened. All electrons are taken to have one mean free path λ, which isn't calculated. Correlations that make electrons heavier are left out.", "These are the figures of the magnetic order that is given, and can change much with that order.", "The remaining notes are on the crystal's structure and ground state.", "r²SCAN can give a metal moments that are too large, or that the real one lacks, and can choose the wrong order."], "values": {"plasma_frequency_eV": 2.78, "rms_fermi_velocity_1e5_m_per_s": 2.71, "resistivity_times_mean_free_path_1e-16_ohm_m2": 17.9, "lowest_plasma_frequency_eV": 2.76, "highest_plasma_frequency_eV": 2.79, "resistivity_times_mean_free_path_along_best_axis_1e-16_ohm_m2": 17.0, "resistivity_times_mean_free_path_along_worst_axis_1e-16_ohm_m2": 18.4}, "structure": {"cell": {"a": 4.073, "c": 3.896}, "sites": [["Ti", "2e", 0, 0.5, 0.5], ["V", "1a", 0, 0, 0], ["Cu", "1c", 0.5, 0.5, 0], ["N", "1b", 0, 0, 0.5]], "relaxed_in": "r²SCAN", "starting_structure": "a calculated one from the Alexandria database"}, "ground_state": {"method": "r²SCAN", "program": "dft", "energy_above_hull_meV_per_atom": 65, "magnetic_order": "antiferromagnetic"}, "notes_on_the_results": {"notes": ["The plasma frequency is 2.79 eV in the ab plane and 2.76 along c, with a root mean square of 2.78. On their own k-mesh, these sums have 0.52 states per eV and atom at the Fermi level.", "The resistivity times λ is 18.4 × 10⁻¹⁶ Ω m² in the ab plane and 17.0 along c, with a harmonic mean of 17.9."]}, "run_times": {"this_property": ["r²SCAN single point with band energies, 5 runs (10 atoms, 648 k-points, spin-polarised): from 11 s (bands at 160 k-points) to 31 s (bands at 320 k-points) on 16 vCPUs, summing to 1.9 min.", "BoltzTraP2, band interpolation and Boltzmann transport, 3 runs (10 atoms, 16 bands): from 4 s (65 irreducible k-points) to 7 s (160 irreducible k-points) on 4 vCPUs (AMD EPYC), summing to 16 s.", "Together these used 31 vCPU-minutes."]}}